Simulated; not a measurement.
{"formula": "Tb2S3", "space_group": "Pnma", "property": "point defect", "of": {"defect": "Cr on Tb's site", "site": ["Tb", "4c", 0.1919, 0.25, 0.504]}, "method": {"name": "r²SCAN supercell at one k-point, searched from several starting structures in PBEsol, corrected for its size, and set against HSE06's band edges", "program": "VASP 6.6.1, with our DFT code for the band edges and the permittivity, and pydefect 0.10.1 for the correction", "known_error": "Twenty-nine levels of Ti to Cu, nearly all in tetrahedral semiconductors, were 0.2 eV from measured ones on average, but both in gaps of over 3.5 eV were 0.8 too high; formation energies were 0.5 eV off for Schottky and Frenkel pairs, nearly all in halides, and a like calculation of neutral oxygen vacancies was 0.8 eV off."}, "notes": ["Aligned by the mean electrostatic potential, HSE06's valence-band top lies 0.35 eV below r²SCAN's, and its conduction-band bottom 0.08 eV above r²SCAN's, whose gap is 0.90 eV with the supercell's settings. The 4f electrons of Tb are held in the core, so any band edge, level or trapping that they would bring is left out. Unless it is said below, a deep level stays put while those edges move, so its depth changes by that edge's shift.", "Only the nearest neighbours are listed, so longer bonds may be left out.", "The remaining notes are on the crystal's structure and ground state.", "Tb is calculated as trivalent, with its 4f electrons held in the core, so their moment and levels are left out. Its PAW file is pslibrary's, regenerated with an added f projector that was set by agreement with VASP."], "caution": "Some of these results are doubtful; see the notes after them.", "structure": {"cell": {"a": 10.676, "b": 3.886, "c": 10.503}, "sites": [["Tb", "4c", 0.01, 0.25, 0.1866], ["Tb", "4c", 0.1919, 0.25, 0.504], ["S", "4c", 0.1193, 0.25, 0.9444], ["S", "4c", 0.2724, 0.25, 0.1961], ["S", "4c", 0.454, 0.25, 0.8731]], "relaxed_in": "r²SCAN", "starting_structure": "a calculated one from the Materials Project"}, "values": {"host_band_gap_eV": 1.32, "stable_charges": null, "transition_levels": [{"charges": "+2/+1", "above_valence_band_eV": null, "below_conduction_band_eV": null}], "formation_energy_with_fermi_level_at_valence_band_top_eV": {"+2": 0.92, "+1": null}, "formation_energy_with_fermi_level_in_mid_gap_eV": null, "growth_for_these_energies": {"favours_the_defect": "most", "chemical_potentials_from_elements_at_0_K_eV": {"Cr": -2.63, "Tb": -5.96}, "in_equilibrium_with": ["solid Tb₃CrS₆ from the Materials Project"]}, "unpaired_electrons_outside_4f_shells": {"+2": 3}}, "ground_state": {"method": "r²SCAN", "program": "our DFT code", "energy_above_hull_meV_per_atom": 0, "magnetic_order_without_4f_moments": "none"}, "notes_on_the_results": {"notes": ["Charges from +3 to −1 were calculated, in a supercell of 60 atoms whose images lie 10.5 Å apart. There, at one mean-value k-point, away from Γ, VASP relaxed 32 defect structures with PBEsol, and then, with r²SCAN, the best at each charge that the defect held. A relaxation stops, often at its first step in the second functional, once it is predicted to gain under 4 meV more in the first or 8 meV in the second, and that gain is counted. One that runs out of steps may have up to 50 meV left. The size correction (after Kumagai and Oba) uses a static permittivity of 16.9 to 18.4 by axis. Of two sites it is on the one that is lowest at a charge of +3, by 0.03 eV in PBEsol. Its other charges were started only there, and on another site its levels may differ.", "The level (+2/+1) isn't given: a further electron may well be held like the one before it, but this method can't show how deeply. Whatever that state's energy, the charges +2 and 0 cross 0.33 eV above the valence-band top and 1.00 eV below the conduction-band bottom.", "At a charge of +2, with three unpaired electrons and 91% of the atoms' spin on one Cr, it has 5 S at 2.33 to 2.56 Å, where Tb had 8 S at 2.83 to 3.35 Å (of which 3 S are now 3.37 to 3.72 Å away), and lies 0.7 Å off the site, and one S atom has moved 1.1 Å towards the defect's site, and two S have formed a bond of 2.09 Å. At a charge of 0, with three unpaired electrons and 91% of the atoms' spin on one Cr, it has 5 S at 2.33 to 2.70 Å, where Tb had 8 S at 2.83 to 3.35 Å (of which 3 S are now 3.39 to 3.96 Å away), and lies 0.6 Å off the site.", "At a charge of +1 and −1 at least one starting structure didn't settle, or rearranged the whole cell, and is left out. Where Cr has a partly filled d or f shell, its levels are less sure, since r²SCAN misplaces such a shell.", "These further numbers aren't settled. A state at a charge of +1 isn't counted, since some of the charge is in a band. If it is counted, then by r²SCAN's own states, at +3, +2, +1, 0 and −1, the metastable (+2/+1) lies 0.53 eV below the conduction-band bottom. A carrier in a wide orbital is counted from its band edge there, and moves with it from r²SCAN to HSE06. The energy of so spread a hole depends on the cell. At its one k-point, the perfect crystal's highest filled level lies 0.15 eV below the valence-band top.", "Whether a charge more negative than +1 is stable isn't known, since that turns on an energy that this method can't give.", "These numbers aren't settled, and are only for information. The charges that came out stable are +2 and 0. With the Fermi level at the valence-band top, the formation energy came out at 2.17 eV or less at a charge of +1, 1.58 eV at 0 and 3.00 eV at −1. A bound isn't a run's energy, but that of the next charge with a weakly bound carrier added. Counted from the valence-band top, the runs put the level (+2/0) at 0.33 eV. In mid-gap the formation energy came out at 1.58 eV.", "The remaining notes are on the crystal's structure and ground state.", "At its size, the gap in r²SCAN is typically 20 to 40% too narrow, by our tests, and can be under half the real one."]}, "run_times": {"this_property": ["Our DFT code, r²SCAN single point (20 atoms, 24 k-points): 10 s on 4 vCPUs (AMD EPYC).", "Our DFT code, HSE06 single point (20 atoms, 32 k-points): 84 s on 32 vCPUs (AMD EPYC).", "Our DFT code, r²SCAN single point with band energies (20 atoms, 48 k-points, bands at 4 k-points): 20 s on 4 vCPUs (AMD EPYC).", "Our DFT code, r²SCAN DFPT Γ-point phonons, permittivity and Born charges with their ground state (20 atoms, 72 k-points, 432-point k-mesh for the field's response in a reduced basis): 13 min on 16 vCPUs (AMD EPYC).", "pydefect, finite-size charge corrections, 29 runs: 2 to 3 s each on 4 vCPUs (AMD EPYC), summing to 75 s.", "Its runs, timed or not, include those on the perfect crystal, and any on an element, but not those behind its hull of competing phases."]}}